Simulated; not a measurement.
{"formula": "Ca3PbCl8", "space_group": "R-3m", "property": "spin–orbit splittings at the band edges", "method": {"name": "r²SCAN with spin–orbit coupling", "program": "dft", "known_error": "In our tests on 11 semiconductors with no atom heavier than tellurium, r²SCAN's split-off energies were typically 5% under the measured ones (in Carrier and Wei, arXiv:cond-mat/0403409), while its gaps are usually too narrow, and its spin splittings have had only one test against measurement (Sakano et al., arXiv:1205.3005)."}, "notes": ["The bands, and so the gap, were made self-consistent with spin–orbit coupling, with no atom moved.", "The crystal has an inversion, which with time reversal keeps every level twofold, so no band's spins are split.", "Coordinates of k are in the reciprocal axes of the conventional cell.", "The remaining notes are on the crystal's structure and ground state.", "Without spin–orbit coupling, the gap in r²SCAN+rVV10 of a halide of Tl or Pb is typically about 10% too narrow.", "With spin–orbit coupling a gap in r²SCAN+rVV10 is usually too narrow, so it needn't be nearer the real one than the gap without."], "values": {"r²SCAN_gap_without_the_coupling_eV": 4.58, "r²SCAN_gap_with_the_coupling_eV": 3.88, "valence_top_at": "zone-boundary point k = (0, 0.5, 1)", "conduction_bottom_at": "Γ", "valence_spin_splitting_meV": 0, "valence_spin_splitting_coefficient_α_eV_Å": 0, "conduction_spin_splitting_meV": 0, "conduction_spin_splitting_coefficient_α_eV_Å": 0}, "structure": {"cell": {"a": 8.379, "c": 16.567}, "sites": [["Ca", "9d", 0.5, 0, 0.5], ["Pb", "3b", 0, 0, 0.5], ["Cl", "6c", 0, 0, 0.2498], ["Cl", "18h", 0.1592, 0.8408, 0.0831]], "relaxed_in": "r²SCAN+rVV10", "starting_structure": "a calculated one from the Alexandria database"}, "ground_state": {"method": "r²SCAN+rVV10", "program": "dft", "energy_above_hull_meV_per_atom": 44, "magnetic_order": "none"}, "notes_on_the_results": {"notes": ["Without the coupling, neither edge is a threefold level that lies clear of the other bands, so no split-off energy is given."]}, "run_times": {"this_property": ["r²SCAN single point, 2 runs (12 atoms): 7 s (3×3×3 k-mesh) and 13 s (5×5×5 k-mesh) on 4 vCPUs (Intel Xeon).", "r²SCAN single point with band energies, 3 runs (12 atoms, 3×3×3 k-mesh): from 12 s (bands at 15 k-points) to 22 s (bands at 37 k-points) on 4 vCPUs, summing to 54 s.", "r²SCAN+SOC single point with band energies (12 atoms, 3×3×3 k-mesh, with a search for the band edges over many further k-points): 8 s on 16 vCPUs (AMD EPYC).", "Together these used 7.1 vCPU-minutes."]}}